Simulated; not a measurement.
{"formula": "LiZnP", "space_group": "F-43m", "property": "relaxed structure and ground state", "method": {"name": "LDA", "program": "dft", "in_general": "The crystal is relaxed with density functional theory in a plane-wave PAW code, using LDA, the local density approximation, with spin. DFT starts from a learned potential's guess (PET-MAD or PET-OMat) where that lies near the starting structure, and from the starting structure too where the guess goes far. A few collinear magnetic orders are tried wherever a moment survives, and the relaxation keeps the starting symmetry unless such an order lowers it. All this is at 0 K, for perfectly ordered crystals, without zero-point energy, spin–orbit coupling, a Hubbard U or long-range dispersion forces.", "caveats": ["Its PAW files were made for PBE, and in tests two programs' LDA formation energies typically differed by 0.01 eV per atom, and by 0.02 in oxides."]}, "values": {"volume_Å3_per_atom": 14.63, "density_g_per_cm3": 3.91, "formation_energy_eV_per_atom": -0.588, "band_gap_eV": 1.08, "least_direct_gap_eV": 1.76, "magnetic_order": "none"}, "structure": {"cell": {"a": 5.599}, "sites": [["Li", "4a", 0, 0, 0], ["Zn", "4b", 0.5, 0.5, 0.5], ["P", "4c", 0.25, 0.25, 0.25]], "relaxed_in": "LDA", "starting_structure": "a measured one from the Crystallography Open Database", "before_relaxation": {"space_group": "F-43m", "cell": {"a": 5.779}, "sites": [["Li", "4a", 0, 0, 0], ["Zn", "4b", 0.5, 0.5, 0.5], ["P", "4c", 0.25, 0.25, 0.25]]}}, "measured": ["Measured at an unlisted temperature: a = 5.779 Å (Monatshefte für Chemie 80, 734, 1949; COD 1538772). The relaxed volume is 9.1% smaller."], "notes_on_the_results": {"notes": ["Relaxed LiZnP: space group F-43m, 3 atoms in the primitive cell, 14.63 Å³ per atom, 3.91 g/cm³", "Neighbours: Li has 4 P at 2.42 Å and 6 Zn at 2.80 Å [LiP₄ tetrahedron]. Zn has 4 P at 2.42 Å and 6 Li at 2.80 Å [ZnP₄ tetrahedron]. P has 4 Li at 2.42 Å and 4 Zn at 2.42 Å [PLi₄Zn₄ cube]. The shortest Li–Li distance is 3.96 Å and Zn–Zn 3.96 Å.", "Formation energy: −0.588 eV per atom, from bcc Li (space group Im-3m), hcp Zn (space group P6_3/mmc) and black P (space group Cmce; measured enthalpies start from red P or else from white P, which lies higher).", "Magnetism: no moments survive from a start with parallel spins.", "Band gap (LDA): 1.08 eV, indirect, from Γ to X. The least direct gap is 1.76 eV, at Γ."]}, "run_times": {"this_calculation": ["LDA single point, 2 runs (3 atoms): 3 s (6×6×6 k-mesh, spin-polarised) and 3 s (1,024 k-points) on 4 vCPUs (AMD EPYC).", "LDA relaxation (3 atoms, 6×6×6 k-mesh, 4 steps): 3 s on 4 vCPUs (AMD EPYC).", "LDA single point with band energies, 2 runs (3 atoms, 6×6×6 k-mesh): 3 s (bands at 68 k-points) and 3 s (bands at 11 k-points) on 4 vCPUs (AMD EPYC).", "Together these used 60 vCPU-seconds."]}}